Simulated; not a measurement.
{"formula": "BaCa2LaAu4", "space_group": "R-3m", "property": "electric field gradients and quadrupole couplings", "method": {"name": "r²SCAN", "program": "dft", "known_error": "These runs use's own PAW data, which differ from the ground state's."}, "notes": ["The gradients are for atoms at rest. Vzz is the tensor's principal value of largest size. A coupling is the size of eQVzz/h, for the isotope's tabulated quadrupole moment Q (Stone, IAEA, INDC(NDS)-0833, 2021). A site's number counts its element's sites in the structure's order.", "Spin–orbit coupling is left out, which can move the gradients at and beside Au. In our tests it moved some heavy elements' by next to nothing, and Bi's in Bi₂Se₃ by over half."], "caution": "Some of these results are doubtful; see the notes after them.", "values": {"sites": {"Ba": {"Vzz_1e21_V_per_m2": -2.97, "asymmetry": 0.0, "isotope": "137Ba", "quadrupole_coupling_size_MHz": 17.0, "highest_NQR_line_MHz": 8.48}, "Ca": {"Vzz_1e21_V_per_m2": 2.8, "asymmetry": 0.0, "isotope": "43Ca", "quadrupole_coupling_size_MHz": 2.76, "highest_NQR_line_MHz": 0.592}, "La": {"Vzz_1e21_V_per_m2": -1.95, "asymmetry": 0.0, "isotope": "139La", "quadrupole_coupling_size_MHz": 9.72, "highest_NQR_line_MHz": 2.08}, "Au1": {"Vzz_1e21_V_per_m2": 3.57, "asymmetry": 0.0, "Vzz_axis": "along c (towards a neighbouring Ca)", "isotope": "197Au", "quadrupole_coupling_size_MHz": 47.3, "highest_NQR_line_MHz": 23.6}, "Au2": {"Vzz_1e21_V_per_m2": 8.63, "asymmetry": 0.0, "Vzz_axis": "along c (towards a neighbouring La)", "isotope": "197Au", "quadrupole_coupling_size_MHz": 114, "highest_NQR_line_MHz": 57.1}}}, "structure": {"cell": {"a": 5.156, "c": 28.354}, "sites": [["Ba", "3a", 0, 0, 0], ["Ca", "6c", 0, 0, 0.2439], ["La", "3b", 0, 0, 0.5], ["Au", "6c", 0, 0, 0.124], ["Au", "6c", 0, 0, 0.3925]], "relaxed_in": "r²SCAN", "starting_structure": "a calculated one from the Alexandria database"}, "ground_state": {"method": "r²SCAN", "program": "dft", "energy_above_hull_meV_per_atom": 51, "magnetic_order": "none"}, "notes_on_the_results": {"notes": ["By Löwdin's projections in the DFT code, Au1's d orbitals hold 9.66 electrons, and dxy + dx²−y² − (dxz + dyz)/2 − dz² is −0.02, with z along the axis of Vzz; Au2's d orbitals hold 9.68 electrons, and dxy + dx²−y² − (dxz + dyz)/2 − dz² is +0.02, with z along the axis of Vzz. These counts move charge from anions to cations, so they compare only between sites with like neighbours, and to about 0.03 electron. A positive imbalance makes Vzz more positive, but uneven p orbitals, which aren't counted, often outweigh it.", "The gradient at Au1 and Au2 is less sure than the known error says. Those of linear gold(I) were 11 to 38% too small, and those of square-planar gold(III) up to 1.9 mm/s off, most of all where the measured one is near zero.", "At Ba, Ca and La, a coarser mesh of k-points may change the gradient by up to a quarter, or by 0.04 × 10²¹ V/m² where it is small."]}, "run_times": {"this_property": ["r²SCAN single point with electric field gradients (8 atoms, 2,048 k-points): 60 s on 4 vCPUs (Intel Xeon).", "r²SCAN single point with electric field gradients on a coarser k-mesh as a check (8 atoms, 1,323 k-points): 59 s on 4 vCPUs (Intel Xeon).", "r²SCAN single point (8 atoms, 400 k-points): 22 s on 4 vCPUs (AMD EPYC).", "Together these used 9.4 vCPU-minutes."]}}